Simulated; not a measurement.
{"formula": "Bi2NiO6", "space_group": "P4_2/mnm", "property": "Bader charges", "method": {"name": "r²SCAN+U (U = 2.4 eV on Ni), with Bader's analysis of the density", "program": "our DFT code", "known_error": "In our tests on over 100 crystals, our DFT code's and VASP's mean charges of an element differed by 0.01 e in the median, and by about 0.3 e at most, in perchlorates, where our DFT code's match a calculation with all the electrons."}, "notes": ["A Bader charge is not an oxidation state: in a salt it's usually smaller, and in an alloy it also counts how the atoms share the space.", "Our own script averages the atoms' charges, and gives any maximum of the density on a bond between two like atoms of a non-metal or metalloid to those atoms.", "The values leave out spin–orbit coupling.", "The remaining notes are on the crystal's structure and ground state.", "The ground state's band edges weren't searched for again with spin–orbit coupling, so its gap with that may be too wide. The ground state's two gaps alone don't show whether spin–orbit coupling has inverted the bands.", "In our tests on oxides of divalent Mn or Ni, the gap in r²SCAN with a U was mostly too narrow, by up to 1.8 eV.", "r²SCAN+U can choose the wrong magnetic order, or give one to a crystal that really has none."], "structure": {"cell": {"a": 4.83, "c": 9.727}, "sites": [["Bi", "4e", 0, 0, 0.3329], ["Ni", "2a", 0, 0, 0], ["O", "4f", 0.3012, 0.3012, 0], ["O", "8j", 0.309, 0.309, 0.3366]], "relaxed_in": "r²SCAN+U (U = 2.4 eV on Ni)", "starting_structure": "a calculated one from the Materials Project"}, "values": {"mean_charges_e": {"Bi": 2.63, "Ni": 1.42, "O": -1.11}, "mean_basin_volumes_Å3": {"Bi": 12.8, "Ni": 8.8, "O": 13.2}}, "ground_state": {"method": "r²SCAN+U", "program": "our DFT code", "energy_above_hull_meV_per_atom": 10, "magnetic_order": "antiferromagnetic"}, "run_times": {"this_property": ["Our DFT code, r²SCAN+U single point with Bader charges (36 atoms, 192 k-points, spin-polarised): 2.5 min on 16 vCPUs (AMD EPYC)."]}}